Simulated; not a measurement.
{"formula": "Ca2Ni12As7", "space_group": "P-6", "property": "electron–phonon coupling and superconductivity", "method": {"name": "Harmonic phonons and their coupling to the electrons by linear response in PBEsol, without spin–orbit coupling, and then the isotropic Eliashberg equations, with an assumed μ* of 0.13, the conventional value (arXiv:cond-mat/9604124), which we take at the phonons' root mean square energy", "program": "dft", "known_error": "In our tests on 33 superconductors, which were without spin–orbit coupling, it missed the measured transition temperatures by a factor of about two on average, and 19 values of λ that are inferred from experiment by a factor of 1.4."}, "notes": ["The mesh of phonons stands for a supercell 11 Å wide. The electrons' smearing of 0.4 eV, with which the phonons were calculated, can hide a weak charge-density wave. For the sums over the Fermi surface, the phonons and their coupling were interpolated onto a much denser mesh.", "Spin fluctuations are left out, and if they are strong here they would lower the transition, or remove it.", "In our test, V and two compounds of Ni got three to five times their measured transitions, and other crystals that are rich in V, Cr or Ni may too.", "Our own script gets the gap at 0 K, which is Δ and not 2Δ, from the isotropic transition by Mitrović's fit, the coherence length from that gap, and the penetration depth from λ and the plasma energy, as means over directions for a crystal without defects.", "It's in PBEsol since the DFT code's linear response in r²SCAN, as we've set it up, could have outlasted the time that we give a run."], "caution": "Some of these results are doubtful; see the notes after them.", "structure": {"cell": {"a": 9.328, "c": 3.798}, "sites": [["Ca", "1a", 0, 0, 0], ["Ca", "1d", "1/3", "2/3", 0.5], ["Ni", "3j", 0.1015, 0.3886, 0], ["Ni", "3j", 0.3881, 0.2073, 0], ["Ni", "3k", 0.0422, 0.7574, 0.5], ["Ni", "3k", 0.5535, 0.1254, 0.5], ["As", "1e", "2/3", "1/3", 0], ["As", "3j", 0.0723, 0.6231, 0], ["As", "3k", 0.2623, 0.0356, 0.5]], "relaxed_in": "r²SCAN", "starting_structure": "a calculated one from the Materials Project"}, "values": {"electron_phonon_coupling_lambda": 0.43, "lambda_by_the_element_that_moves": {"Ca": 0.03, "Ni": 0.27, "As": 0.13}, "three_lowest_branches_share_of_lambda_percent": 17, "most_strongly_coupled_share_of_the_zone_that_gives_half_of_lambda_percent": 46, "superconducting_temperature_K": 0.41, "superconducting_temperature_at_other_mu_star_K": {"0.10": 0.87, "0.16": 0.16}, "superconducting_temperature_anisotropic_K": 0.42, "superconducting_temperature_by_mcmillans_formula_K": 0.48, "superconducting_temperature_by_allen_and_dynes_formula_K": 0.49, "superconducting_gap_meV": 0.063, "london_penetration_depth_nm": 93, "coherence_length_nm": 500, "sommerfeld_coefficient_with_phonon_enhancement_mJ_per_K2_per_mol_of_formula_units": 52, "states_of_both_spins_at_fermi_level_per_eV_per_atom": 0.73, "plasma_energy_eV": 2.5, "root_mean_square_fermi_speed_1e6_m_per_s": 0.21, "coupling_weighted_logarithmic_mean_phonon_energy_meV": 14, "coupling_weighted_root_mean_square_phonon_energy_meV": 18, "lambda_times_mean_square_phonon_energy_meV2": 140, "phonon_energy_below_which_half_of_lambda_lies_meV": 14, "highest_phonon_energy_meV": 38}, "ground_state": {"method": "r²SCAN", "program": "dft", "energy_above_hull_meV_per_atom": 9, "magnetic_order": "none"}, "notes_on_the_results": {"notes": ["The values aren't for the structure given, but for the one to which it relaxes again in PBEsol, where its volume is 1.8% smaller.", "The anisotropic transition temperature is from equations that let the gap vary over the Fermi surface, and follow the density of states away from the Fermi level. At a quarter of that temperature, the middle 90% of the states at the Fermi level have gaps of 0.054 to 0.070 meV, a spread of 27% of their mean. With a transition under 1 K, that spread is unsure, and isn't among the values.", "With an eighth of the points on the mesh for the Fermi surface, λ comes out 2% higher, and the transition within 0.1 K. The full mesh's density of states is within 3% of the converged one. The phonons' own mesh wasn't refined. At q = (0, 0, 0.5) and q = (0.5, 0, 0.5) in the reciprocal axes of the cell that is given, where a distortion would double the primitive cell, the phonons are merely interpolated, so an instability there could be missed."]}, "run_times": {"this_property": ["PBEsol single point, 2 runs (21 atoms): 48 s (54 k-points) and 2.6 min (351 k-points) on 4 vCPUs (Intel Xeon).", "PBEsol relaxation (21 atoms, 160 k-points, 5 steps): 35 s on 16 vCPUs (Intel Xeon).", "PBEsol DFPT electron–phonon coupling with its ground state, Boltzmann resistivity and Eliashberg equations (21 atoms, 324 k-points, 12-point q-mesh, 6,144-point fine k- and q-mesh): 1.8 h on 60 vCPUs (Intel Xeon).", "Together these used 108 vCPU-hours."]}}